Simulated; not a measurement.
{"formula": "Tl5NpS4", "space_group": "C2/m", "property": "electric field gradients and quadrupole couplings", "method": {"name": "r²SCAN+rVV10", "program": "dft", "known_error": "In our tests on 74 crystals, none a known magnet or with a U, 83 quadrupole couplings lay typically 10% from the measured ones, but small ones can be far off, and in four salts with nearly degenerate d orbitals Fe's Mössbauer splittings were mostly 1.6 to 3 times too large."}, "notes": ["The gradients are for atoms at rest. Vzz is the tensor's principal value of largest size. A coupling is the size of eQVzz/h, for the isotope's tabulated quadrupole moment Q (Stone, IAEA, INDC(NDS)-0833, 2021). A site's number counts its element's sites in the structure's order.", "Spin–orbit coupling is left out, which can move the gradients at and beside Tl and Np. In our tests it moved some heavy elements' by next to nothing, and Bi's in Bi₂Se₃ by over half.", "We haven't compared a gradient at Tl1, Tl2 and Tl3 with measurement, so the known error doesn't cover it.", "The gradients are those of the magnetic state, whose order, uneven filling of the orbitals or slight distortion can give a site a gradient or an asymmetry that the structure's symmetry forbids. Where it makes a site's atoms differ, the largest is given. An NQR line leaves out the hyperfine field of that order, which would split it.", "The remaining notes are on the crystal's structure and ground state.", "A partly filled 5f shell has several states in r²SCAN, and a calculation can end in one that is up to 0.1 eV per atom above the lowest, with another gap and another ranking of the magnetic orders.", "The ground state's moments on neptunium are the spins alone, without the orbital moments that spin–orbit coupling brings. The real moments on neptunium, and their order, may be quite different, or they may vanish.", "r²SCAN puts the filled 5f levels of neptunium too high and the empty ones too low, which can close a gap, and then makes its magnetic order unreliable.", "r²SCAN+rVV10 can give a metal moments that are too large, or that the real one lacks, and can choose the wrong order."], "caution": "Some of these results are doubtful; see the notes after them.", "structure": {"cell": {"a": 18.075, "b": 4.116, "c": 8.323, "beta": 111.79}, "sites": [["Tl", "2a", 0, 0, 0], ["Tl", "4i", 0.303, 0, 0.1908], ["Tl", "4i", 0.3466, 0, 0.7117], ["Np", "2c", 0, 0, 0.5], ["S", "4i", 0.161, 0, 0.538], ["S", "4i", 0.468, 0, 0.2564]], "relaxed_in": "r²SCAN+rVV10", "starting_structure": "a calculated one from the Alexandria database"}, "values": {"sites": {"Tl1": {"Vzz_1e21_V_per_m2": 12.5, "asymmetry": 0.38}, "Tl2": {"Vzz_1e21_V_per_m2": -14.4, "asymmetry": 0.14}, "Tl3": {"Vzz_1e21_V_per_m2": 10.7, "asymmetry": 0.72}, "Np": {"Vzz_1e21_V_per_m2": null}, "S1": {"Vzz_1e21_V_per_m2": -5.35, "asymmetry": 0.13, "Vzz_axis": "towards a neighbouring Np", "isotope": "33S", "quadrupole_coupling_size_MHz": 8.98, "highest_NQR_line_MHz": 4.5}, "S2": {"Vzz_1e21_V_per_m2": 4.5, "asymmetry": 0.04, "Vzz_axis": "towards a neighbouring Tl", "isotope": "33S", "quadrupole_coupling_size_MHz": 7.55, "highest_NQR_line_MHz": 3.77}}}, "ground_state": {"method": "r²SCAN+rVV10", "program": "dft", "energy_above_hull_meV_per_atom": 29, "magnetic_order": "ferromagnetic", "kind_of_order_is_decided_in_this_method": false}, "notes_on_the_results": {"notes": ["In 10²¹ V/m², Vzz comes out as −11.1 (asymmetry 0.61) at Np. That isn't given as a value, since the f shell may be partly filled, and this calculation can't be relied on for which of its orbitals are filled.", "By Löwdin's projections, S1's p orbital along the axis of Vzz holds 1.61 electrons, and the two across it 1.50 each on average; S2's p orbital along the axis of Vzz holds 1.48 electrons, and the two across it 1.56 each on average. These counts move charge from anions to cations, so they compare only between sites with like neighbours, and to about 0.03 electron. In our tests an imbalance of under 0.2 electron followed the gradient poorly.", "At Tl1, Tl2 and Tl3, a coarser mesh of k-points may change the gradient by up to a quarter, or by 0.04 × 10²¹ V/m² where it is small.", "The remaining notes are on the crystal's structure and ground state.", "The magnetic order is undecided, since an order that lay near or below parallel spins in rougher runs has no final run on this structure.", "A distortion to a lower symmetry strains the crystal by up to 0.5% and shifts atoms by up to 0.01 Å, which is averaged out in the structure that is given.", "Spin–orbit coupling takes the ground state's density of states at the Fermi level from 0.19 to 0.23 per eV per atom."]}, "run_times": {"this_property": ["r²SCAN+rVV10 single point with electric field gradients, 2 runs (20 atoms, spin-polarised): 6.4 min (180 k-points) and 18 min (378 k-points) on 16 vCPUs (Intel Xeon).", "r²SCAN+rVV10 single point (20 atoms, 288 k-points, spin-polarised): 18 min on 16 vCPUs (Intel Xeon).", "Together these used 11 vCPU-hours."]}}